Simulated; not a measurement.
{"formula": "Pd4Au5", "space_group": "Immm", "property": "optical response and colour of a metal", "method": {"name": "r²SCAN", "program": "dft", "known_error": "In our tests on 21 metals, its reflectance near 633 nm missed the measured one by 4 percentage points in the median, but by 19 to 28 in copper, TiN and AuAl₂, and in an earlier test by 38 in VN."}, "notes": ["The spectrum is that of independent particles, without local fields or spin–orbit coupling. The free electrons' damping isn't calculated, but taken as 0.1 eV. The transitions between bands are smeared by 0.1 eV, and their lifetimes, which would smooth peaks and dips, are left out.", "A reflectance is a flat surface's at normal incidence, and the colour is that of its mirror reflection in daylight. They and ε are means over polarisations. The film is free-standing and has that mean ε, and the sunlight is AM1.5G. The sphere is far smaller than the wavelength, and a value for a range is a mean over photon energy.", "r²SCAN puts the filled d bands of Au too high, so any transitions from them begin too low, in a true metal by some tenths of an eV.", "The lowest plasmon is taken as the first energy at which ε₁ rises through zero with an ε₂ under 2, or under 5 if that zero is sharp. The strongest peak of energy loss can lie far higher. Over 8 eV ε₁ often grazes zero, so the plasmon can be many eV wide, and another zero could have counted. Its energy hasn't been tested against measurement."], "caution": "The crystal's structure or ground state is in some doubt; see the notes after the results.", "structure": {"cell": {"a": 2.873, "b": 8.562, "c": 11.944}, "sites": [["Pd", "8l", 0, 0.3323, 0.3329], ["Au", "2a", 0, 0, 0], ["Au", "4g", 0, 0.3311, 0], ["Au", "4i", 0, 0, 0.3278]], "relaxed_in": "r²SCAN", "starting_structure": "a calculated one from the Alexandria database"}, "values": {"unscreened_plasma_energy_of_free_electrons_eV": 6.06, "least_unscreened_plasma_energy_over_polarisations_eV": 5.99, "polarisation_of_plasmon_and_onset": "none, as they are those of the mean ε", "lowest_plasmon_eV": 23.61, "interband_onset_eV": null, "reflectance_percent": {"450 nm": 53, "550 nm": 58, "633 nm": 62, "650 nm": 63}, "permittivity_at_633_nm": {"ε1": -8.3, "ε2": 17}, "interband_ε2": {"0.5 eV": 39, "0.75 eV": 35, "1 eV": 31, "1.25 eV": 26, "1.5 eV": 22, "2 eV": 16, "3 eV": 10, "5 eV": 5.0}, "plasmonic_quality_−ε1/ε2_at_633_nm": 0.5, "colour_CIELAB": {"L*": 81, "a*": 1, "b*": 5, "C*": 5}, "sunlight_absorbed_by_an_opaque_piece_percent": 34, "daylight_through_a_10_nm_film_percent": 29, "width_of_hyperbolic_range_eV": 0.0, "absorption_of_a_small_sphere_in_water_um2_per_um3": {"400 to 700 nm": 20, "700 to 1350 nm": 4.8}, "mean_interband_ε2_from_800_to_2500_nm": 30}, "ground_state": {"method": "r²SCAN", "program": "dft", "energy_above_hull_meV_per_atom": 22, "magnetic_order": "none"}, "notes_on_the_results": {"notes": ["The free electrons' plasma energy is 6.06 eV (6.1 along a, 6.0 along b and 6.0 along c). The mean ε₁ first rises through zero at 5.87 eV, but with an ε₂ of 4.3 that is too damped to count as a plasmon. With such a loss a zero counts only if its width is under a fifth of its energy, and this one's width is more than that energy. The lowest zero that is sharp, or has little loss, is the plasmon at 23.61 eV.", "The mean ε₂ of the transitions between bands is already over 1 at 0.3 eV, the lowest energy that is looked at, so no onset is given. A clear window, in which it stays under 1 just above the plasmon, is looked for only where the plasmon lies under 5 eV.", "The absorption of a small sphere of it in water has no strong, clear peak between 0.5 and 5 eV, but rises to 84 μm² per μm³ by 5 eV. The sphere's plasmon needs ε₁ near −3.5 and a small ε₂.", "From 5.69 eV to 6.49 eV, ε₁ is negative for one polarisation and positive for another. But to count as hyperbolic it has to be larger in size than ε₂ in both, and no such range is 0.05 eV wide. Within that stretch it comes nearest at 5.86 eV, where ε is −0.20 + 4.5i along a, −0.01 + 4.2i along b and 0.19 + 4.1i along c.", "The remaining notes are on the crystal's structure and ground state.", "Another structure of this formula, one from OQMD in space group I4/mmm, lies 13 meV per atom below the crystal."]}, "run_times": {"this_property": ["r²SCAN single point with independent-particle optics (9 atoms, 375 k-points, 153 bands, k·p interpolation between the k-points): 3.5 min on 4 vCPUs (Intel Xeon)."]}}